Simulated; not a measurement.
{"formula": "TlHgAs3S6", "space_group": "P2_1/c", "property": "refractive index and optical absorption", "method": {"name": "r²SCAN by independent particles, moved to HSE06's gap, without excitons, local fields, phonons or spin–orbit coupling", "program": "dft", "known_error": "In our tests on 54 crystals with direct gaps over 1.2 eV, it missed the refractive index measured below the gap by 3% on average, while Abbe numbers were about a quarter too high, and absorption near the edge was often only half the measured."}, "notes": ["If p, d or f levels of Tl and Hg form a band edge, spin–orbit coupling mixes them, which can brighten a weak or forbidden transition, though not one that parity forbids, and can shrink the spread between polarisations.", "The onsets share the error of HSE06's gap. In our tests on 150 semiconductors to which it gave 1 to 4 eV, HSE06 missed the measured gap by 0.3 eV on average, and was up to about 1 eV too narrow in ionic ones.", "Coordinates of k are in the reciprocal axes of the conventional cell.", "The remaining notes are on the crystal's structure and ground state.", "The gap in r²SCAN is typically 20 to 30% too narrow, by our tests."], "caution": "Some of these results are doubtful; see the notes after them.", "values": {"refractive_index_at_long_wavelengths": 2.56, "electronic_permittivity": 6.53, "refractive_index_at_589_nm": 2.77, "refractive_index_at_589_nm_by_polarisation": {"along b": 2.65, "perpendicular to the bc plane": 2.73, "along c": 2.94}, "birefringence_at_long_wavelengths": 0.246, "birefringence_at_589_nm": 0.288, "abbe_number": null, "onset_of_direct_absorption_at_1_per_μm_eV": 2.58, "onset_above_band_gap_eV": 0.19, "onset_of_direct_absorption_at_10_per_μm_eV": 3.18, "direct_absorption_at_589_nm_per_μm": 0, "efficiency_of_an_ideal_solar_cell_0.5_μm_thick_by_direct_absorption_percent": 10.4}, "structure": {"cell": {"a": 6.103, "b": 11.759, "c": 17.183, "beta": 109.79}, "sites": [["Tl", "4e", 0.0689, 0.1157, 0.1912], ["Hg", "4e", 0.1805, 0.5986, 0.0973], ["As", "4e", 0.3123, 0.1661, 0.9176], ["As", "4e", 0.4061, 0.633, 0.931], ["As", "4e", 0.4477, 0.1308, 0.7466], ["S", "4e", 0.063, 0.6402, 0.9513], ["S", "4e", 0.2232, 0.6415, 0.7892], ["S", "4e", 0.2478, 0.1555, 0.3814], ["S", "4e", 0.3489, 0.636, 0.6169], ["S", "4e", 0.3698, 0.5565, 0.2419], ["S", "4e", 0.493, 0.1776, 0.0568]], "relaxed_in": "r²SCAN", "starting_structure": "a measured one from the Crystallography Open Database"}, "ground_state": {"method": "r²SCAN", "program": "dft", "energy_above_hull_meV_per_atom": 0, "magnetic_order": "none"}, "notes_on_the_results": {"notes": ["Every transition is moved up by 0.54 eV, which makes the least direct gap 2.43 eV, as in HSE06. The band gap in HSE06 is 2.39 eV, and without phonons nothing is absorbed between the two.", "The transition across r²SCAN's least direct gap, at a point near k = (0.44, 0, −0.79), is forbidden or nearly so: its Kane energy 2|p|²/m is under 0.01 eV. The first transition at that point whose mean Kane energy is 1 eV or more lies 0.82 eV higher.", "Some polarisation reaches 1 per μm at 2.51 eV, and at 2.72 eV all of them do, a spread of 0.21 eV. The first polarisation lies at 17° from a and the last at 32° from c, 86° apart.", "Up to 9 eV, the mean ε₂, smoothed by 0.1 eV, has a peak of 9.0 at 5.3 eV.", "The mean index rises by 0.2547 from 656 to 486 nm, for an Abbe number of 7.0, which doesn't count, since the crystal absorbs at or near those wavelengths.", "Sunlight (AM1.5G) offers 7.7 mA/cm² above the band gap of 2.39 eV, of which a film 500 nm thick on a mirror, with no reflection at its front, absorbs 5.5. With only the radiative loss of a perfect absorber with that gap, a film's efficiency would be 10.4%.", "Spin–orbit coupling, which is left out, narrows the least direct gap by 0.05 eV, and may move the onsets by as much.", "The remaining notes are on the crystal's structure and ground state.", "Its volume ends 7% larger than in the measured structure from which it began, which is beyond the usual error."]}, "run_times": {"this_property": ["HSE06 single point with band energies (44 atoms, 4 k-points, bands at 8 k-points): 61 s on 32 vCPUs (AMD EPYC).", "r²SCAN single point with independent-particle optics (44 atoms, 16 k-points, 8-point k-mesh for the optics, 436 bands, k·p interpolation between the k-points): 1.7 min on 16 vCPUs (AMD EPYC).", "r²SCAN single point with independent-particle optics (44 atoms, 16 k-points, 1 k-point for the optics, 77 empty bands): 59 s on 16 vCPUs (AMD EPYC).", "Together these used 75 vCPU-minutes."]}}